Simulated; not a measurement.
{"formula": "CuInF6", "space_group": "C2/m", "property": "altermagnetism and spin splitting", "method": {"name": "r²SCAN+rVV10", "program": "dft", "known_error": "Its classing of a given order agreed with a second analysis for all 137 antiferromagnets in our tests, so it is as sure as the calculated order and structure."}, "notes": ["The remaining notes are on the crystal's structure and ground state.", "Without a U, the gap in r²SCAN+rVV10 of a compound with moments on an open d shell can be several times too narrow.", "r²SCAN+rVV10 can choose the wrong magnetic order, or give one to a crystal that really has none."], "caution": "The crystal's structure or ground state is in some doubt; see the notes after the results.", "structure": {"cell": {"a": 5.035, "b": 8.075, "c": 4.945, "beta": 103.21}, "sites": [["Cu", "2a", 0, 0, 0], ["In", "2d", 0, 0.5, 0.5], ["F", "4i", 0.2596, 0, 0.7849], ["F", "8j", 0.2139, 0.1557, 0.2448]], "relaxed_in": "r²SCAN+rVV10", "starting_structure": "a calculated one from the Alexandria database"}, "values": {"is_altermagnet": false, "largest_spin_moment_within_a_sphere_μB": 1.22}, "ground_state": {"method": "r²SCAN+rVV10", "program": "dft", "energy_above_hull_meV_per_atom": 68, "magnetic_order": "antiferromagnetic"}, "notes_on_the_results": {"notes": ["In the calculated order, spins are parallel out to 4.76 Å, and opposed in all of the Cu–Cu pairs at 4.94 Å and in none at 5.03 Å. The real crystal's pattern can be another.", "It isn't an altermagnet, since a translation takes one spin's atoms to the other's, which makes the two spins' bands the same at every k-point. None of the orders that were searched is one.", "The remaining notes are on the crystal's structure and ground state.", "Another structure of this formula, one from Alexandria in space group R-3, lies 56 meV per atom below the crystal."]}}